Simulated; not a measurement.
{"series": "Core levels after adsorption of trimethylsilyl compounds, Me3SiX, on bare NiAl(110)", "what_changes": "the group X", "about": "These values are gathered from the members' own records, and the series may have further members that aren't given here. A pair of members is compared in the methods that have both. The methods disagree on it if two put it in opposite orders, each by more than any stated margin, and it's otherwise too close to tell if one is within that margin. Signs are counted likewise. A percentage is null where the mean size is within the margin. Agreement between methods doesn't show that they're right.", "quantities": [{"quantity": "Si 2p3/2 binding energy from the Fermi level, in eV", "methods_and_checks": ["Plane-wave PAW DFT in VASP 6.6.1, as the difference of total energies with and without a core hole, corrected on a surface for the hole's periodic images. Each functional takes the same structure, which r²SCAN+rVV10 in our DFT code relaxed, mostly from a learned potential's proposal. Each element's binding energies are tied to one measured line, so the functionals' agreement on their size shows little, and it's their changes between members that test them. The runs have a frozen core, and on our test molecules r²SCAN's 2p shifts of Al, Si, P and S were on average 6 to 7% larger than all-electron PySCF's, by up to 0.6 eV, and some metals' were off by as large a share or more. A small shift whose initial- and final-state parts nearly cancel can be off by a larger one. A member with unlike atoms of an element gives the sort that its note names. Unless the quantity names an element, that atom can be of another element from one member to the next, as the one that binds comes first. Outside metals each face has its own zero, its vacuum level, so a change of binding energy between faces includes that of their potentials, and spectra wouldn't show it as it stands. Members can differ in their site and coverage, and their own records have the known errors."], "members": [{"member": "SiHMe3", "note": "2p3/2 of Si in SiHMe3, bonded to H and 3 C; its sort is unchecked against measurements", "r²SCAN": 100.18, "RPBE": 100.19, "PBEsol": 100.17}, {"member": "SiMe3F", "note": "2p3/2 of Si in SiMe3F, bonded to F and 3 C; its own record has a doubt; its sort is unchecked against measurements. With a hole in every cell the work function is under 2 eV, so the species probably draws too many electrons.", "r²SCAN": 102.21, "RPBE": 102.12, "PBEsol": 102.05}, {"member": "SiMe3(OH)", "note": "2p3/2 of Si in SiMe3(OH), bonded to O and 3 C; its own record has a doubt; its sort is unchecked against measurements. With a hole in every cell the work function is under 2 eV, so the species probably draws too many electrons.", "r²SCAN": 101.85, "RPBE": 101.81, "PBEsol": 101.74}, {"member": "SiMe3(OMe)", "note": "2p3/2 of Si in SiMe3(OMe), bonded to O and 3 C; its own record has a doubt; its sort is unchecked against measurements. With a hole in every cell the work function is under 2 eV, so the species probably draws too many electrons.", "r²SCAN": 101.78, "RPBE": 101.75, "PBEsol": 101.68}], "agreement": {"margin": 0.1, "all methods": {"on_each_member's_sign": {"agree": 4, "disagree": 0}, "on_each_pair's_order": {"agree": 5, "disagree": 0, "too_close_to_tell": 1}}, "RPBE against r²SCAN": {"on_each_member's_sign": {"agree": 4, "disagree": 0}, "on_each_pair's_order": {"agree": 5, "disagree": 0, "too_close_to_tell": 1}, "mean_difference": -0.0375, "mean_absolute_difference_as_percent_of_the_mean_size": 0.0, "mean_absolute_difference_in_changes_between_members_as_percent_of_their_mean_size": 5.0}, "PBEsol against r²SCAN": {"on_each_member's_sign": {"agree": 4, "disagree": 0}, "on_each_pair's_order": {"agree": 5, "disagree": 0, "too_close_to_tell": 1}, "mean_difference": -0.095, "mean_absolute_difference_as_percent_of_the_mean_size": 0.1, "mean_absolute_difference_in_changes_between_members_as_percent_of_their_mean_size": 7.5}}}, {"quantity": "shift of the named atom's line from the free molecule's, in eV", "methods_and_checks": ["Plane-wave PAW DFT in VASP 6.6.1, as the difference of total energies with and without a core hole, corrected on a surface for the hole's periodic images. Each functional takes the same structure, which r²SCAN+rVV10 in our DFT code relaxed, mostly from a learned potential's proposal. Each element's binding energies are tied to one measured line, so the functionals' agreement on their size shows little, and it's their changes between members that test them. The runs have a frozen core, and on our test molecules r²SCAN's 2p shifts of Al, Si, P and S were on average 6 to 7% larger than all-electron PySCF's, by up to 0.6 eV, and some metals' were off by as large a share or more. A small shift whose initial- and final-state parts nearly cancel can be off by a larger one. A member with unlike atoms of an element gives the sort that its note names. Unless the quantity names an element, that atom can be of another element from one member to the next, as the one that binds comes first. Outside metals each face has its own zero, its vacuum level, so a change of binding energy between faces includes that of their potentials, and spectra wouldn't show it as it stands. Members can differ in their site and coverage, and their own records have the known errors."], "members": [{"member": "SiHMe3", "note": "2p3/2 of Si in SiHMe3, bonded to H and 3 C; counted from free SiHMe3's Si bonded to H and 3 C; its sort is unchecked against measurements", "r²SCAN": -0.96, "RPBE": -1.12, "PBEsol": -1.01}, {"member": "SiMe3F", "note": "2p3/2 of Si in SiMe3F, bonded to F and 3 C; counted from free SiMe3F's Si bonded to F and 3 C; its own record has a doubt; its sort is unchecked against measurements. With a hole in every cell the work function is under 2 eV, so the species probably draws too many electrons.", "r²SCAN": -0.01, "RPBE": -0.21, "PBEsol": -0.16}, {"member": "SiMe3(OH)", "note": "2p3/2 of Si in SiMe3(OH), bonded to O and 3 C; counted from free SiMe3(OH)'s Si bonded to O and 3 C; its own record has a doubt; its sort is unchecked against measurements. With a hole in every cell the work function is under 2 eV, so the species probably draws too many electrons.", "r²SCAN": 0.21, "RPBE": 0.04, "PBEsol": 0.09}, {"member": "SiMe3(OMe)", "note": "2p3/2 of Si in SiMe3(OMe), bonded to O and 3 C; counted from free SiMe3(OMe)'s Si bonded to O and 3 C; its own record has a doubt; its sort is unchecked against measurements. With a hole in every cell the work function is under 2 eV, so the species probably draws too many electrons.", "r²SCAN": 0.29, "RPBE": 0.13, "PBEsol": 0.19}], "agreement": {"margin": 0.1, "all methods": {"on_each_member's_sign": {"agree": 2, "disagree": 0, "too_close_to_tell": 2}, "on_each_pair's_order": {"agree": 5, "disagree": 0, "too_close_to_tell": 1}}, "RPBE against r²SCAN": {"on_each_member's_sign": {"agree": 2, "disagree": 0, "too_close_to_tell": 2}, "on_each_pair's_order": {"agree": 5, "disagree": 0, "too_close_to_tell": 1}, "mean_difference": -0.173, "mean_absolute_difference_as_percent_of_the_mean_size": 46.9, "mean_absolute_difference_in_changes_between_members_as_percent_of_their_mean_size": 3.3}, "PBEsol against r²SCAN": {"on_each_member's_sign": {"agree": 2, "disagree": 0, "too_close_to_tell": 2}, "on_each_pair's_order": {"agree": 5, "disagree": 0, "too_close_to_tell": 1}, "mean_difference": -0.105, "mean_absolute_difference_as_percent_of_the_mean_size": 28.6, "mean_absolute_difference_in_changes_between_members_as_percent_of_their_mean_size": 8.1}}}, {"quantity": "C 1s binding energy from the Fermi level, in eV", "methods_and_checks": ["Plane-wave PAW DFT in VASP 6.6.1, as the difference of total energies with and without a core hole, corrected on a surface for the hole's periodic images. Each functional takes the same structure, which r²SCAN+rVV10 in our DFT code relaxed, mostly from a learned potential's proposal. Each element's binding energies are tied to one measured line, so the functionals' agreement on their size shows little, and it's their changes between members that test them. The runs have a frozen core, and on our test molecules r²SCAN's 2p shifts of Al, Si, P and S were on average 6 to 7% larger than all-electron PySCF's, by up to 0.6 eV, and some metals' were off by as large a share or more. A small shift whose initial- and final-state parts nearly cancel can be off by a larger one. A member with unlike atoms of an element gives the sort that its note names. Unless the quantity names an element, that atom can be of another element from one member to the next, as the one that binds comes first. Outside metals each face has its own zero, its vacuum level, so a change of binding energy between faces includes that of their potentials, and spectra wouldn't show it as it stands. Members can differ in their site and coverage, and their own records have the known errors."], "members": [{"member": "SiHMe3", "note": "1s of C in SiHMe3, bonded to 3 H and Si; its own record has a doubt; its sort is unchecked against measurements. With a hole in every cell the work function is under 2 eV, so the species probably draws too many electrons.", "r²SCAN": 284.44, "RPBE": 284.51, "PBEsol": 284.45}, {"member": "SiMe3F", "note": "1s of C in SiMe3F, bonded to 3 H and Si; its own record has a doubt; its sort is unchecked against measurements. With a hole in every cell the work function is under 2 eV, so the species probably draws too many electrons.", "r²SCAN": 284.89, "RPBE": 284.97, "PBEsol": 284.89}, {"member": "SiMe3(OH)", "note": "1s of C in SiMe3(OH), bonded to 3 H and Si; its own record has a doubt; its sort is unchecked against measurements. With a hole in every cell the work function is under 2 eV, so the species probably draws too many electrons.", "r²SCAN": 284.71, "RPBE": 284.81, "PBEsol": 284.72}, {"member": "SiMe3(OMe)", "note": "1s of C in SiMe3(OMe), bonded to 3 H and O; its own record has a doubt; its sort is unchecked against measurements. With a hole in every cell the work function is under 2 eV, so the species probably draws too many electrons.", "r²SCAN": 286.52, "RPBE": 286.45, "PBEsol": 286.39}], "agreement": {"margin": 0.1, "all methods": {"on_each_member's_sign": {"agree": 4, "disagree": 0}, "on_each_pair's_order": {"agree": 6, "disagree": 0}}, "RPBE against r²SCAN": {"on_each_member's_sign": {"agree": 4, "disagree": 0}, "on_each_pair's_order": {"agree": 6, "disagree": 0}, "mean_difference": 0.045, "mean_absolute_difference_as_percent_of_the_mean_size": 0.0, "mean_absolute_difference_in_changes_between_members_as_percent_of_their_mean_size": 8.1}, "PBEsol against r²SCAN": {"on_each_member's_sign": {"agree": 4, "disagree": 0}, "on_each_pair's_order": {"agree": 6, "disagree": 0}, "mean_difference": -0.0275, "mean_absolute_difference_as_percent_of_the_mean_size": 0.0, "mean_absolute_difference_in_changes_between_members_as_percent_of_their_mean_size": 6.7}}}, {"quantity": "shift from the substrate's own line, of a surface atom that the species has changed, in eV", "methods_and_checks": ["Plane-wave PAW DFT in VASP 6.6.1, as the difference of total energies with and without a core hole, corrected on a surface for the hole's periodic images. Each functional takes the same structure, which r²SCAN+rVV10 in our DFT code relaxed, mostly from a learned potential's proposal. Each element's binding energies are tied to one measured line, so the functionals' agreement on their size shows little, and it's their changes between members that test them. The runs have a frozen core, and on our test molecules r²SCAN's 2p shifts of Al, Si, P and S were on average 6 to 7% larger than all-electron PySCF's, by up to 0.6 eV, and some metals' were off by as large a share or more. A small shift whose initial- and final-state parts nearly cancel can be off by a larger one. A member with unlike atoms of an element gives the sort that its note names. Unless the quantity names an element, that atom can be of another element from one member to the next, as the one that binds comes first. Outside metals each face has its own zero, its vacuum level, so a change of binding energy between faces includes that of their potentials, and spectra wouldn't show it as it stands. Members can differ in their site and coverage, and their own records have the known errors."], "members": [{"member": "SiHMe3", "note": "2p3/2 of surface Ni bonded to H, 6 Al and 4 Ni; its sort is unchecked against measurements", "r²SCAN": -0.19, "RPBE": -0.21, "PBEsol": -0.2}, {"member": "SiMe3F", "note": "2p3/2 of surface Al bonded to 6 Ni and 4 Al, and to F of the species; its sort is unchecked against measurements", "r²SCAN": 0.43, "RPBE": 0.42, "PBEsol": 0.42}, {"member": "SiMe3(OH)", "note": "2p3/2 of surface Al bonded to 6 Ni and 2 Al, and to O of the species; its sort is unchecked against measurements", "r²SCAN": 0.48, "RPBE": 0.46, "PBEsol": 0.46}, {"member": "SiMe3(OMe)", "note": "2p3/2 of surface Al bonded to 6 Ni and 2 Al, and to O of the species; its sort is unchecked against measurements", "r²SCAN": 0.45, "RPBE": 0.44, "PBEsol": 0.45}], "agreement": {"margin": 0.1, "all methods": {"on_each_member's_sign": {"agree": 4, "disagree": 0}, "on_each_pair's_order": {"agree": 3, "disagree": 0, "too_close_to_tell": 3}}, "RPBE against r²SCAN": {"on_each_member's_sign": {"agree": 4, "disagree": 0}, "on_each_pair's_order": {"agree": 3, "disagree": 0, "too_close_to_tell": 3}, "mean_difference": -0.015, "mean_absolute_difference_as_percent_of_the_mean_size": 3.9, "mean_absolute_difference_in_changes_between_members_as_percent_of_their_mean_size": 2.0}, "PBEsol against r²SCAN": {"on_each_member's_sign": {"agree": 4, "disagree": 0}, "on_each_pair's_order": {"agree": 3, "disagree": 0, "too_close_to_tell": 3}, "mean_difference": -0.01, "mean_absolute_difference_as_percent_of_the_mean_size": 2.6, "mean_absolute_difference_in_changes_between_members_as_percent_of_their_mean_size": 3.0}}}, {"quantity": "O 1s binding energy from the Fermi level, in eV", "methods_and_checks": ["Plane-wave PAW DFT in VASP 6.6.1, as the difference of total energies with and without a core hole, corrected on a surface for the hole's periodic images. Each functional takes the same structure, which r²SCAN+rVV10 in our DFT code relaxed, mostly from a learned potential's proposal. Each element's binding energies are tied to one measured line, so the functionals' agreement on their size shows little, and it's their changes between members that test them. The runs have a frozen core, and on our test molecules r²SCAN's 2p shifts of Al, Si, P and S were on average 6 to 7% larger than all-electron PySCF's, by up to 0.6 eV, and some metals' were off by as large a share or more. A small shift whose initial- and final-state parts nearly cancel can be off by a larger one. A member with unlike atoms of an element gives the sort that its note names. Unless the quantity names an element, that atom can be of another element from one member to the next, as the one that binds comes first. Outside metals each face has its own zero, its vacuum level, so a change of binding energy between faces includes that of their potentials, and spectra wouldn't show it as it stands. Members can differ in their site and coverage, and their own records have the known errors."], "members": [{"member": "SiMe3(OH)", "note": "1s of O in SiMe3(OH), bonded to H and Si, and to Al of the surface; its sort is unchecked against measurements", "r²SCAN": 533.16, "RPBE": 533.08, "PBEsol": 533.13}, {"member": "SiMe3(OMe)", "note": "1s of O in SiMe3(OMe), bonded to C and Si, and to Al of the surface; its own record has a doubt; its sort is unchecked against measurements. With a hole in every cell the work function is under 2 eV, so the species probably draws too many electrons.", "r²SCAN": 533.14, "RPBE": 533.07, "PBEsol": 533.17}], "agreement": {"margin": 0.1, "all methods": {"on_each_member's_sign": {"agree": 2, "disagree": 0}, "on_each_pair's_order": {"agree": 0, "disagree": 0, "too_close_to_tell": 1}}, "RPBE against r²SCAN": {"on_each_member's_sign": {"agree": 2, "disagree": 0}, "on_each_pair's_order": {"agree": 0, "disagree": 0, "too_close_to_tell": 1}, "mean_difference": -0.075, "mean_absolute_difference_as_percent_of_the_mean_size": 0.0, "mean_absolute_difference_in_changes_between_members_as_percent_of_their_mean_size": null}, "PBEsol against r²SCAN": {"on_each_member's_sign": {"agree": 2, "disagree": 0}, "on_each_pair's_order": {"agree": 0, "disagree": 0, "too_close_to_tell": 1}, "mean_difference": 0.0, "mean_absolute_difference_as_percent_of_the_mean_size": 0.0, "mean_absolute_difference_in_changes_between_members_as_percent_of_their_mean_size": null}}}]}